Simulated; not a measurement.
{"formula": "Sr2Y2Cu2O7", "space_group": "Ima2", "property": "a calculation that gave no result", "of": {"calculation": "magnetocrystalline anisotropy", "settings": {"functional": "r2SCAN", "self-consistent": false}}, "method": {"name": "magnetocrystalline anisotropy, for the crystal as relaxed in r²SCAN+U (U = 3 eV on Cu)", "program": "dft"}, "notes": ["The remaining notes are on the crystal's structure and ground state.", "In our tests on ten oxides and oxychlorides of divalent Cu, the gap in r²SCAN with a U missed measured ones by 0.4 eV on average, and was from 1.0 too narrow to 0.4 too wide.", "r²SCAN+U can choose the wrong magnetic order, or give one to a crystal that really has none."], "structure": {"cell": {"a": 24.446, "b": 5.384, "c": 5.361}, "sites": [["Sr", "8c", 0.1406, 0.0076, 0], ["Y", "4a", 0, 0, 0.0065], ["Y", "4b", 0.25, 0.5376, 0.958], ["Cu", "8c", 0.0691, 0.4999, 0.0059], ["O", "4b", 0.25, 0.5595, 0.5412], ["O", "8c", 0.0582, 0.2503, 0.2566], ["O", "8c", 0.0604, 0.7508, 0.2553], ["O", "8c", 0.1643, 0.0241, 0.5191]], "relaxed_in": "r²SCAN+U (U = 3 eV on Cu)", "starting_structure": "a calculated one from the Alexandria database"}, "ground_state": {"method": "r²SCAN+U", "program": "dft", "energy_above_hull_meV_per_atom": 75, "magnetic_order": "antiferromagnetic"}, "notes_on_the_results": {"notes": ["The anisotropy is not settled, since the spins' response to spin–orbit coupling could not be solved in second variation. Self-consistent runs, which don't need that response, weren't made."]}, "run_times": {"this_calculation": ["r²SCAN single point with force-theorem magnetic anisotropy, stopped by an error (26 atoms, 25 k-points, spin-polarised): 58 s on 16 vCPUs (AMD EPYC).", "r²SCAN single point (26 atoms, 25 k-points, spin-polarised): 3.3 min on 4 vCPUs (Intel Xeon).", "r²SCAN single point (26 atoms, 64 k-points, spin-polarised): 43 s on 16 vCPUs (AMD EPYC).", "pymatgen, Ewald sums of magnetic dipoles: 1 s on 4 vCPUs (Intel Xeon).", "Together these used 40 vCPU-minutes."]}}